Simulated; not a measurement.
{"formula": "La3Ag2Ga", "space_group": "P-3m1", "property": "magnetic ground state among collinear orders", "method": {"name": "r²SCAN", "program": "dft", "known_error": "On metals with no moment on V to Ni or in an f shell in our tests, it told rightly whether a magnet has a net moment or is an antiferromagnet in 4 of 7, gave moments to 7 of 18 that have no magnetic order, and made weak magnets' moments several times too large. Its competing phases and elements may have used any of our builds. Put on one zero, their energies agreed within 0.13 meV per atom in nine of ten, but about one magnetic run in fifty ended in another state."}, "notes": ["The moments are spins alone, and a site's is that within a sphere whose radius is about 0.4 of its atom's shortest bond.", "A label such as La1 counts that element's sites, in the structure's order.", "The polarisation is averaged over about 0.1 eV."], "caution": "Some of these results are doubtful; see the notes after them.", "structure": {"cell": {"a": 5.38, "c": 13.201}, "sites": [["La", "2c", 0, 0, 0.2477], ["La", "2d", "1/3", "2/3", 0.0834], ["La", "2d", "1/3", "2/3", 0.5868], ["Ag", "1a", 0, 0, 0], ["Ag", "1b", 0, 0, 0.5], ["Ag", "2d", "1/3", "2/3", 0.3362], ["Ga", "2d", "1/3", "2/3", 0.8341]], "relaxed_in": "r²SCAN", "starting_structure": "a calculated one from the Alexandria database"}, "values": {"magnetic_order": "ferromagnetic", "kind_of_order_is_decided_in_this_method": false, "net_moment_μB_per_formula_unit": 0.43, "magnetisation_T": 0.031, "site_moments_μB": {"La1": 0.07, "La2": 0.1, "La3": 0.03}, "spin_polarisation_at_fermi_level_percent": 28, "list_of_orders": [{"order": "parallel spins", "energy_meV_per_magnetic_atom": 0}, {"order": "no moments", "energy_meV_per_magnetic_atom": 1.9}]}, "ground_state": {"method": "r²SCAN", "program": "dft", "energy_above_hull_meV_per_atom": 19}, "notes_on_the_results": {"notes": ["By their coarse meshes of k-points, the list's energies can be several meV off.", "The magnetic order is undecided, since the lowest states are too close to rank with confidence. One of them has no moments, and the values are for another. DFT often gives a metal weak moments that the real one lacks, so this one's may not be real.", "This is the lowest state found from eight collinear starts. The list's distances and energies, per magnetic atom, are from rougher runs with fewer k-points, on the structure relaxed from parallel spins. With the full k-points, and relaxed only where that promised a gain, the best other state lies 3.1 meV per magnetic atom higher. The atoms that count as magnetic here are 2/3 of the La."]}}